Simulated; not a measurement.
{"formula": "In2SnO5", "space_group": "Cmcm", "property": "point defect", "of": {"defect": "N on O's site", "site": ["O", "4c", 0, 0.7451, 0.25]}, "method": {"name": "HSE06 supercell at one k-point, with the atoms held where r²SCAN left them after a search in PBEsol, and corrected for its size", "program": "VASP 6.6.1, with our DFT code for the band gap and the permittivities, and pydefect 0.10.1 for the correction"}, "notes": ["Charges from +1 to −1 were calculated, in a supercell of 80 atoms whose images lie 10.5 Å apart. There, at one mean-value k-point, away from Γ, VASP relaxed twelve defect structures with PBEsol, and then, with r²SCAN, the best at each charge that the defect held. A relaxation stops, often at its first step in the second functional, once it is predicted to gain under 4 meV more in the first or 8 meV in the second, and that gain is counted. One that runs out of steps may have up to 50 meV left. The size correction (after Kumagai and Oba) uses a static permittivity of 8.4 to 12.8 by axis. Of three sites it is on the one that is lowest at a charge of −1, by 0.20 and 0.83 eV in PBEsol. Its other charges were started only there, and on another site its levels may differ.", "VASP then ran HSE06 on three of the defect's structures and on the perfect cell, with the atoms held. Those are the states that were stable in r²SCAN or might become so, and the hybrid hasn't tested any other charge. The valence-band top is the perfect cell's highest level, moved by r²SCAN's step from its k-point to the true top, and the gap of 2.9 eV is HSE06's by our DFT code. These values leave out spin–orbit coupling, which hardly changes the ground state's gap.", "Each charge's spin was chosen at a k-point that splits degenerate levels, and in PBEsol unless another came close there, so a higher one may be the true one. Only the nearest neighbours are listed, so longer bonds may be left out.", "The remaining notes are on the crystal's structure and ground state.", "The gap of an oxide of Zn, Cd, In or tetravalent Sn in r²SCAN is often half the real one."], "caution": "Some of these results are doubtful; see the notes after them.", "values": {"host_band_gap_eV": 2.92, "stable_charges": [1, 0, -1], "transition_levels": [{"charges": "+1/0", "above_valence_band_eV": 1.07, "below_conduction_band_eV": 1.85}, {"charges": "0/-1", "above_valence_band_eV": 1.58, "below_conduction_band_eV": 1.34}]}, "structure": {"cell": {"a": 4.019, "b": 10.726, "c": 10.5}, "sites": [["Sn", "4c", 0, 0.182, 0.25], ["In", "8f", 0, 0.1379, 0.5668], ["O", "4c", 0, 0.7451, 0.25], ["O", "8f", 0, 0.0503, 0.1158], ["O", "8f", 0, 0.2995, 0.0866]], "relaxed_in": "r²SCAN", "starting_structure": "a guess, made by putting other elements into a known structure and scaling its cell"}, "ground_state": {"method": "r²SCAN", "program": "our DFT code", "energy_above_hull_meV_per_atom": 58, "magnetic_order": "none"}, "notes_on_the_results": {"notes": ["As the Fermi level rises through the gap, the defect's charge goes from +1 to 0, then −1. (+1/0) lies 1.07 eV above the valence-band top and 1.85 eV below the conduction-band bottom. (0/−1) lies 1.58 eV above the valence-band top and 1.34 eV below the conduction-band bottom.", "Counting from the valence-band top, the study from r²SCAN's energies, in the same gap, has (+1/0) at 0.99 eV; (0/−1) at 1.66 eV.", "At a charge of −1, it has 2 Sn at 2.09 Å and 2 In at 2.21 Å, where O had 2 Sn at 2.12 Å and 2 In at 2.30 Å. At a charge of 0, with one unpaired electron and 62% of the atoms' spin on one N, it has 2 Sn at 2.14 Å and 2 In at 2.33 Å, where O had 2 Sn at 2.12 Å and 2 In at 2.30 Å. At a charge of +1, with two unpaired electrons and 76% of the atoms' spin on one N, it has 2 Sn at 2.18 Å and 2 In at 2.68 Å, where O had 2 Sn at 2.12 Å and 2 In at 2.30 Å, and lies 0.5 Å off the site.", "HSE06 often makes so wide a gap too narrow, by a few tenths of an eV or, in the widest, by over 2 eV, so levels may lie further from one edge or both than is given, and one just inside the true gap may be missed."], "on_the_method": {"known_error": "Only two deep acceptors' levels were checked, which were 0.06 and 0.13 eV deeper than measured."}}, "run_times": {"this_property": ["Our DFT code, r²SCAN single point (16 atoms, 48 k-points): 8 s on 4 vCPUs (AMD EPYC).", "Our DFT code, HSE06 single point with band energies (16 atoms, 81 k-points, bands at 3 k-points): 2.0 min on 16 vCPUs (AMD EPYC).", "Our DFT code, r²SCAN single point with band energies (16 atoms, 96 k-points, bands at 4 k-points): 9 s on 4 vCPUs (AMD EPYC).", "Our DFT code, r²SCAN DFPT Γ-point phonons, permittivity and Born charges with their ground state (16 atoms, 80 k-points, further k-points of its own for the field's response): 72 s on 16 vCPUs (AMD EPYC).", "pydefect, finite-size charge corrections, 13 runs: 2 to 3 s each on 4 vCPUs (AMD EPYC), summing to 32 s.", "Its runs, timed or not, include those on the perfect crystal, and the semilocal search for the defect's structures."]}}